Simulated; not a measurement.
{"film": "amorphous In–Ga–Zn oxide (In:Ga:Zn = 1:1:2)", "defect": "one added H", "method": "Plane-wave PAW DFT in VASP 6.6.1, with the potentials In_d, Ga_d_GW, Zn, O and H, at 450 eV, in a periodic amorphous cell of about 72 metal atoms, made self-consistent at the one k-point (¼, ¼, ¼). Each run begins with a rough one in PBEsol, which in a charged cell gives a BRMIX warning, as it starts from neutral atoms. Every run is a single point at a structure that r²SCAN relaxed in our DFT code, in a cell that a learned potential had quenched. A defect's structure is a minimum from a search about one site. It needn't be the lowest there, nor its charge the stable one. The cell has one defect for about 100 O, and a uniform background cancels any charge. Its O are matched to the perfect film's by the least movement, which also names any vacant site, and a distance from the defect is from the nearest of that site and its H. The O K edge is the absorption of X-rays by one O's 1s electron, in the dipole approximation, as the mean of three polarisations. The cell is made self-consistent, without spin, with a whole 1s electron or half of one taken from that O and from the cell, in the meta-GGA r²SCAN or LAK. With that density held, the empty levels are found at four special k-points. A line's energy is its level, plus the cost in total energy of the whole hole in the same functional, plus one constant for each method, which puts crystalline ZnO's highest peak at 537.6 eV, the median of seven published spectra, which span 1.1 eV. Lines are Gaussians, 1 eV wide at half height, and there are no vibrations or excitations of a second electron. Everything is for 528 to 548 eV. The edge is where the cross-section first reaches 0.25 Mb, the mean energy is weighted by it, and a peak is a maximum that stands out by 3% of the highest. An initial-state shift is the depth of r²SCAN's 1s level with no hole, less the mean in the perfect cell. For that, the levels of the half of the atoms that lie furthest from the defect are aligned with the perfect cell's. The O is the hydroxyl's, or at a vacancy the one within 4 Å whose level the vacancy changes most, up or down. It's compared with the O at the same site of the perfect film. A film's spectrum would be the mean over all its O. The initial-state shifts aren't corrected for the charged defect's periodic images or background. In, Ga and Zn count as bonded to O within 2.65, 2.35 and 2.5 Å, and to H within 2.45, 2.2 and 2.25, and H to O within 1.3.", "film's_making": "The film is modelled by 8 cubic, periodic and stoichiometric cells of 162 atoms, with no surface and no hydrogen of their own. A learned potential cooled each from a melt, at 30 K/ps from 1,900 to 700 K, at no pressure. Most compositions were cooled more slowly, but those like this one then tend to crystallise. r²SCAN relaxed the cells to zero pressure, though a cube keeps a shear stress of about 1 GPa, and aged them: it put a vacancy (neutral, and +2) or a proton at each O, or a hydride beside each metal atom, relaxed, undid that and relaxed again, and kept any form that was over 0.04 eV lower with no O–O or metal–metal bond. A wider search can still find lower ones. A sputtered or ALD film isn't made so, and its structure may differ.", "known_errors": "At three sites in r²SCAN with a whole hole, a 3×3×3 mesh in place of the four k-points changed the cross-section by 1% on average, and moved the edge and peaks by at most 0.1 eV, though a faint peak can come or go. No larger cell was tried, and no second code has repeated a spectrum.", "lab_check": "Six measured peaks of crystalline β-Ga₂O₃, In₂O₃ and Mg(OH)₂ were compared with our nearest ones. On the scale that we had fixed beforehand, from the highest peaks of ZnO and MgO, r²SCAN's with a whole hole were 1.0 eV off on average, or 30% of the peaks' spacing, which misses our bar of 15%. That matched different peaks of MgO, so after seeing the spectra we set the scale here on ZnO alone. On it the miss is 0.5 eV (15%) with a whole hole in either functional, which is no fresh test. Half a hole does as well on the oxides, but gives no separate first peak in the hydroxide. The heights weren't checked, and we found no measured spectrum of a film like these or of a defect.", "series": "O K edges: added H atoms in amorphous In–Ga–Zn oxide (In:Ga:Zn = 1:1:2)", "cell": {"name": "cell 5, site 79", "atoms_with_no_defect": "In18 Ga18 Zn36 O90", "side_Å": 12.83, "film's_density_g/cm³": 5.67}, "charge": "+1", "hydrogen_is": "a hydroxyl", "atoms_within_4_Å_of_the_defect_or_described_below,_by_their_numbers_in_this_cell,_xyz_in_Å": "H 162: 0.00 0.00 0.00; O 131: 0.48 -0.51 -0.69; O 156: -0.92 0.72 1.70; In 17: 1.38 -1.90 0.73; Zn 48: -0.96 -1.12 -1.98; Zn 44: 1.49 1.00 -1.76; O 75: -0.63 -2.21 1.24; O 79: 1.68 0.05 2.17; Ga 31: -1.20 -0.97 2.47; O 112: -0.24 0.77 -2.89; O 93: 2.30 1.91 -0.30; In 14: -2.14 2.23 0.97; O 110: -2.26 2.05 -1.22; O 109: -2.82 -0.83 -1.50; Zn 69: 0.37 1.50 2.91; Ga 30: 2.57 1.53 1.44; O 155: 3.49 -1.42 0.45; Ga 27: -3.62 0.79 -1.13; Ga 26: -1.51 2.19 -2.89", "O": "atom 131", "is": "a hydroxyl's O", "neighbours_(and_how_many_O_each_metal_has)": "Zn at 2.03 Å (4 O), Zn at 2.11 Å (5 O), In at 2.18 Å (6 O); H at 0.983 Å", "from_the_defect_Å": 0.98, "in_the_perfect_film": "Zn at 1.89 Å (4 O), Zn at 1.91 Å (4 O), In at 2.03 Å (6 O)", "moved_from_there_Å": 0.68, "initial-state_shift_in_r²SCAN_eV": 1.27, "of_which_the_change_from_the_perfect_film_eV": 1.81, "absorption_in_the_perfect_film": {"cross-section_in_Mb_at_every_0.5_eV_from_528_eV": {"r²SCAN, whole hole": "0.00 0.00 0.00 0.00 0.01 0.03 0.08 0.19 0.35 0.56 0.82 1.01 1.01 0.80 0.65 0.66 0.70 0.69 0.59 0.61 0.70 0.71 0.63 0.51 0.49 0.52 0.48 0.42 0.39 0.40 0.44 0.45 0.44 0.43 0.42 0.42 0.41 0.38 0.34 0.36 0.40", "r²SCAN, half a hole": "0.00 0.00 0.00 0.01 0.02 0.06 0.13 0.23 0.35 0.53 0.74 0.92 0.99 0.86 0.78 0.81 0.86 0.78 0.73 0.77 0.79 0.80 0.71 0.67 0.71 0.68 0.59 0.49 0.49 0.54 0.56 0.52 0.49 0.49 0.52 0.52 0.46 0.40 0.39 0.42 0.46", "LAK, whole hole": "0.00 0.00 0.00 0.00 0.01 0.04 0.10 0.22 0.40 0.63 0.87 1.01 0.97 0.76 0.65 0.65 0.67 0.63 0.56 0.59 0.66 0.67 0.60 0.48 0.45 0.48 0.45 0.41 0.39 0.41 0.44 0.45 0.44 0.43 0.41 0.41 0.40 0.36 0.34 0.35 0.38"}, "peaks_in_eV_(and_Mb)": {"r²SCAN, whole hole": "533.7 (1.04), 536.2 (0.71), 538.3 (0.72), 540.5 (0.52), 543.4 (0.45)", "r²SCAN, half a hole": "533.9 (0.99), 535.9 (0.86), 538.3 (0.80), 540.1 (0.71), 542.8 (0.56), 545.2 (0.53)", "LAK, whole hole": "533.6 (1.02), 538.3 (0.68), 540.5 (0.48), 543.3 (0.45)"}, "edge_eV": {"r²SCAN, whole hole": 531.71, "r²SCAN, half a hole": 531.6, "LAK, whole hole": 531.6}, "mean_energy_eV": {"r²SCAN, whole hole": 538.66, "r²SCAN, half a hole": 538.86, "LAK, whole hole": 538.57}}, "absorption_with_the_defect": {"cross-section_in_Mb_at_every_0.5_eV_from_528_eV": {"r²SCAN, whole hole": "0.00 0.00 0.00 0.00 0.00 0.00 0.00 0.00 0.00 0.01 0.04 0.13 0.32 0.59 0.89 1.23 1.47 1.39 1.24 1.19 1.08 0.94 0.79 0.68 0.72 0.72 0.69 0.61 0.50 0.46 0.42 0.37 0.31 0.27 0.27 0.28 0.32 0.35 0.35 0.37 0.41", "r²SCAN, half a hole": "0.00 0.00 0.00 0.00 0.00 0.00 0.00 0.00 0.01 0.03 0.07 0.16 0.28 0.45 0.65 0.85 1.00 0.94 0.86 0.97 1.20 1.29 1.14 1.09 1.12 1.12 1.07 0.89 0.78 0.68 0.58 0.49 0.40 0.36 0.34 0.35 0.37 0.39 0.40 0.44 0.47", "LAK, whole hole": "0.00 0.00 0.00 0.00 0.00 0.00 0.00 0.00 0.00 0.01 0.05 0.13 0.32 0.62 0.96 1.31 1.50 1.39 1.22 1.11 1.00 0.87 0.75 0.66 0.67 0.68 0.66 0.59 0.48 0.44 0.41 0.37 0.32 0.27 0.27 0.28 0.31 0.34 0.36 0.37 0.40"}, "peaks_in_eV_(and_Mb)": {"r²SCAN, whole hole": "536.1 (1.48), 540.3 (0.73)", "r²SCAN, half a hole": "536.1 (1.00), 538.4 (1.30)", "LAK, whole hole": "536.0 (1.50)"}, "edge_eV": {"r²SCAN, whole hole": 533.85, "r²SCAN, half a hole": 533.89, "LAK, whole hole": 533.84}, "mean_energy_eV": {"r²SCAN, whole hole": 539.2, "r²SCAN, half a hole": 539.91, "LAK, whole hole": 539.15}}, "change_from_the_perfect_film_eV": {"edge": {"r²SCAN, whole hole": 2.14, "r²SCAN, half a hole": 2.29, "LAK, whole hole": 2.24}, "mean energy": {"r²SCAN, whole hole": 0.54, "r²SCAN, half a hole": 1.04, "LAK, whole hole": 0.58}}, "run_times": ["r²SCAN ground state, with core levels and field gradients, in VASP, 2 runs (162 to 163 atoms): 471 to 559 s each on 16 vCPUs (AMD EPYC).", "r²SCAN single point with a core hole, and its absorption at that density, in VASP, 2 runs (162 to 163 atoms): 1,732 to 1,930 s each on 16 vCPUs (AMD EPYC, Intel Xeon).", "r²SCAN single point with half a core hole, and its absorption at that density, in VASP, 2 runs (162 to 163 atoms): 1,999 to 2,691 s each on 16 vCPUs (AMD EPYC).", "LAK single point with a core hole, and its absorption at that density, in VASP, 2 runs (162 to 163 atoms): 1,439 to 2,143 s each on 16 vCPUs (Intel Xeon).", "LAK ground state, with core levels and field gradients, in VASP, 2 runs (162 to 163 atoms): 706 to 755 s each on 16 vCPUs (AMD EPYC)."]}